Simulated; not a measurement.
{"formula": "Cu3Mo2O9", "space_group": "Pnma", "property": "magnetic ground state among collinear orders", "method": {"name": "r²SCAN", "program": "dft", "known_error": "On insulators without a U in our tests, it told rightly whether a magnet has a net moment or is an antiferromagnet in 124 of 135, missed measured ordered moments by 0.4 μB on average, and gave an order to 9 of 22 that really have none. Its competing phases and elements may have used one too. Put on one zero, their energies agreed within 0.13 meV per atom in nine of ten, but about one magnetic run in fifty ended in another state."}, "notes": ["The moments are spins alone, and a site's is that within a sphere whose radius is about 0.4 of its atom's shortest bond.", "A label such as Cu1 counts that element's sites, in the structure's order.", "A real form can lie above another if it is made at high pressure or temperature. DFT can also misrank two forms, as r²SCAN puts rutile above anatase, and hcp Co above bcc."], "caution": "Some of these results are doubtful; see the notes after them.", "structure": {"cell": {"a": 7.776, "b": 6.836, "c": 14.595}, "sites": [["Cu", "4a", 0, 0, 0], ["Cu", "4c", 0.156, 0.25, 0.1344], ["Cu", "4c", 0.3022, 0.25, 0.9327], ["Mo", "4c", 0.1379, 0.25, 0.3813], ["Mo", "4c", 0.2493, 0.25, 0.6583], ["O", "4c", 0.0435, 0.25, 0.607], ["O", "4c", 0.0932, 0.25, 0.0066], ["O", "4c", 0.176, 0.25, 0.2625], ["O", "4c", 0.2232, 0.25, 0.7749], ["O", "4c", 0.4185, 0.25, 0.0975], ["O", "8d", 0.1279, 0.5373, 0.1231], ["O", "8d", 0.2313, 0.0358, 0.431]], "relaxed_in": "r²SCAN", "starting_structure": "a calculated one from the Materials Project"}, "values": {"magnetic_order": "antiferromagnetic", "kind_of_order_is_decided_in_this_method": true, "net_moment_μB_per_formula_unit": 0.0, "site_moments_μB": {"Cu1": [0.61, -0.61], "Cu2": [0.67, -0.67], "Cu3": [0.68, -0.68], "O2": [0.21, -0.21], "O6": [0.08, -0.08, 0.01, -0.01], "O3": [0.04, -0.04], "O7": [0.05, -0.05]}, "list_of_orders": [{"order": "the ground state's order (spins opposed in half of the Cu1–Cu2 pairs at 2.87 Å, none of the Cu2–Cu3 pairs at 3.17 Å, all of the Cu1–Cu1 pairs at 3.41 Å and all of the Cu2–Cu2 pairs at 5.15 Å)", "energy_meV_per_magnetic_atom": -15.4}, {"order": "spins opposed in half of the Cu1–Cu2 pairs at 2.87 Å, all of the Cu2–Cu3 pairs at 3.17 Å, all of the Cu1–Cu1 pairs at 3.41 Å and none of the Cu2–Cu2 pairs at 5.15 Å", "energy_meV_per_magnetic_atom": -15.1}, {"order": "spins opposed in half of the Cu1–Cu2 pairs at 2.87 Å, none of the Cu2–Cu3 pairs at 3.17 Å, all of the Cu1–Cu1 pairs at 3.41 Å and none of the Cu2–Cu2 pairs at 5.15 Å", "energy_meV_per_magnetic_atom": -15.1}, {"order": "parallel spins", "energy_meV_per_magnetic_atom": 0}, {"order": "spins opposed in all of the Cu1–Cu2 pairs at 2.87 Å, half of the Cu2–Cu3 pairs at 3.17 Å, none of the Cu1–Cu1 pairs at 3.41 Å and none of the Cu2–Cu2 pairs at 5.15 Å", "energy_meV_per_magnetic_atom": 5.7}]}, "measured": ["The measured magnetic order is antiferromagnetic, with the spins in chains nearly disordered, at 1.6 K, by neutron diffraction, on a powder (Hase et al., arXiv:1506.08513, 2015).", "The measured ordered moment of its Cu atoms is 0.74 μB, the largest of the copper sites' moments, at 1.6 K, by neutron diffraction, on a powder (Hase et al., arXiv:1506.08513, 2015).", "A real order can be non-collinear, or repeat over a longer distance than any of the few arrangements that are calculated.", "An ordered moment that is measured by neutrons includes the orbital part, and in an antiferromagnet is lowered by zero-point fluctuations of the spins, while a calculated one is the spin within a sphere."], "ground_state": {"method": "r²SCAN", "program": "dft", "energy_above_hull_meV_per_atom": 10}, "notes_on_the_results": {"notes": ["By their coarse meshes of k-points, the list's energies can be several meV off.", "The crystal's relaxation began in space group Pna2_1 with 56 atoms in the primitive cell, and ended within 0.03 Å of the higher symmetry of space group Pnma.", "Another structure of this formula, one from the Materials Project in space group P-1, lies 7 meV per atom below the crystal.", "Spins are opposed in half of the Cu1–Cu2 pairs at 2.87 Å and in half of the Cu1–Cu3 pairs at 3.07 Å.", "This is the lowest state found from 63 collinear starts. The list's distances and energies, per Cu, are from rougher runs with fewer k-points, on the structure relaxed from parallel spins. With the two compared states relaxed and with the full k-points, this state lies 17.3 meV per Cu below parallel spins. The list leaves out further states, from −15.0 up.", "In its magnetic order, a distortion shifts atoms by up to 0.01 Å, which is averaged out in the structure that is given.", "Without a U, the gap in r²SCAN of a compound with moments on an open d shell can be several times too narrow."]}}